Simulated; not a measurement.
{"formula": "Mg2BrCl3", "space_group": "R-3m", "property": "point defect", "of": {"defect": "interstitial Mg"}, "method": {"name": "HSE06 supercell at one k-point, with the atoms held where r²SCAN+rVV10 left them after a search in PBEsol, and corrected for its size", "program": "VASP 6.6.1, with our DFT code for the band gap and the permittivities, and pydefect 0.10.1 for the correction"}, "notes": ["Charges from +2 to 0 were calculated, in a supercell of 48 atoms whose images lie 10.4 Å apart. There, at one mean-value k-point, away from Γ, VASP relaxed seven defect structures with PBEsol, and then, with r²SCAN+rVV10, the best at each charge that the defect held. A relaxation stops, often at its first step in the second functional, once it is predicted to gain under 4 meV more in the first or 8 meV in the second, and that gain is counted. One that runs out of steps may have up to 50 meV left. The size correction (after Kumagai and Oba) uses a static permittivity of 3.5 to 6.3 by axis.", "Only its likeliest places were calculated, so a lower one may have been missed. Only the nearest neighbours are listed, so longer bonds may be left out.", "The remaining notes are on the crystal's structure and ground state.", "The gap of a halide in r²SCAN+rVV10 is typically 25 to 35% too narrow, by our tests."], "caution": "Some of these results are doubtful; see the notes after them.", "structure": {"cell": {"a": 7.346, "c": 18.01}, "sites": [["Mg", "3a", 0, 0, 0], ["Mg", "9e", 0.5, 0, 0], ["Br", "6c", 0, 0, 0.2459], ["Cl", "18h", 0.1657, 0.8343, 0.5921]], "relaxed_in": "r²SCAN+rVV10", "starting_structure": "a calculated one from the Alexandria database"}, "values": {"host_band_gap_eV": 6.52, "stable_charges": [2, 1, 0], "further_charges_may_be_stable": true, "transition_levels": [{"charges": "+2/+1", "above_valence_band_eV": 4.9, "below_conduction_band_eV": 1.62}, {"charges": "+1/0", "above_valence_band_eV": 5.52, "below_conduction_band_eV": 1.0}]}, "ground_state": {"method": "r²SCAN+rVV10", "program": "our DFT code", "energy_above_hull_meV_per_atom": 5, "magnetic_order": "none"}, "notes_on_the_results": {"notes": ["VASP then ran HSE06 on three of the defect's structures and on the perfect cell, with the atoms held. Those are the states that were stable in r²SCAN or might become so, and the hybrid hasn't tested any other charge. The valence-band top is the perfect cell's highest level, moved by r²SCAN's step from its k-point to the true top, and the gap of 6.5 eV is HSE06's by our DFT code.", "As the Fermi level rises through the gap, the defect's charge goes from +2 to +1, then 0. (+2/+1) lies 4.90 eV above the valence-band top and 1.62 eV below the conduction-band bottom. (+1/0) lies 5.52 eV above the valence-band top and 1.00 eV below the conduction-band bottom. No negative state was found to be stable in the gap.", "Counting from the valence-band top, the study from r²SCAN+rVV10's energies, in the same gap, has (+2/+1) at 5.03 eV; (+1/0) at 5.76 eV.", "At a charge of +2, it has 6 Cl at 2.52 Å. At a charge of +1, with one unpaired electron and 54% of the atoms' spin on one Mg, it has 6 Cl at 2.70 Å. At a charge of 0, it has 6 Cl at 2.83 Å.", "No run was made at a negative charge, since the search stops where PBEsol shows no level of the defect's own for more electrons, so such a state isn't ruled out.", "HSE06 often makes so wide a gap too narrow, by a few tenths of an eV or, in the widest, by over 2 eV, so levels may lie further from one edge or both than is given, and one just inside the true gap may be missed."], "on_the_method": {"known_error": "This sort of defect wasn't checked systematically, but donors' levels deeper than 0.1 eV were 0.3 eV from measured ones on average, and anion vacancies' 0.5 eV."}}, "run_times": {"this_property": ["Our DFT code, r²SCAN single point, 2 runs (12 atoms): 6 s (3×3×3 k-mesh) and 7 s (5×5×5 k-mesh) on 4 vCPUs.", "Our DFT code, r²SCAN single point with band energies, 3 runs (12 atoms): from 6 s (3×3×3 k-mesh, bands at 3 k-points) to 8 s (4×4×4 k-mesh, bands at 4 k-points) on 4 vCPUs, summing to 22 s.", "Our DFT code, HSE06 single point (12 atoms, 25 k-points): 17 s on 16 vCPUs (Intel Xeon).", "Our DFT code, r²SCAN DFPT Γ-point phonons, permittivity and Born charges with their ground state (12 atoms, 3×3×3 k-mesh, further k-points of its own for the field's response): 21 s on 16 vCPUs (Intel Xeon).", "pydefect, finite-size charge corrections, 9 runs: 2 to 3 s each on 4 vCPUs, summing to 21 s.", "Its runs, timed or not, include those on the perfect crystal, and the semilocal search for the defect's structures."]}}